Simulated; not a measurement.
{"material": "amorphous Zn₆₃In₂₆Sn₁₁ oxide", "nominal_atomic_percent": {"In": 11.61, "O": 55.36, "Sn": 4.91, "Zn": 28.12}, "how_its_cells_were_made": "The learned potential PET-MAD-S 1.6 cooled 6 melts of about 103 atoms (starting temperature 2800 to 3300 K) at 61 to 73 K/ps, with its pressure corrected to DFT's, to 45% of their starting temperature, and then to 300 K in a few ps. VASP, in r²SCAN+rVV10 without spin, then relaxed each glass's atoms and volume at 0 K. Springs kept the hot anions from pairing. So fast a quench leaves more disorder than a real glass has, and the composition may really crystallise or unmix.", "cell": "Number 3 of 6. One cell's values scatter about the glass's.", "atoms_in_the_cell": {"In": 12, "O": 57, "Sn": 5, "Zn": 29}, "structure": {"method": "A learned potential's quench, last relaxed in r²SCAN+rVV10 by our DFT code.", "cubic_cell_side_angstrom": 10.84, "positions_angstrom": {"In": [[5.93, 6.68, 8.14], [9.94, 2.94, 10.71], [1.01, 1.22, 4.89], [3.9, 4.25, 8.89], [7.19, 10.27, 2.69], [10.62, 6.63, 1.69], [2.43, 8.23, 1.63], [6.72, 2.41, 8.32], [6.43, 4.7, 5.61], [8.93, 5.11, 8.3], [2.94, 4.09, 5.3], [2.76, 10.26, 9.69]], "O": [[6.46, 7.86, 0.94], [3.38, 8.39, 3.57], [2.99, 1.99, 5.11], [7.48, 6.19, 6.78], [4.53, 7.6, 6.77], [2.15, 0.6, 8.07], [10.35, 1.21, 9.64], [5.92, 7.75, 4.27], [2.93, 1.09, 0.12], [2.08, 0.33, 3.21], [3.28, 10.05, 5.92], [5.64, 4.33, 7.58], [0.48, 10.02, 5.25], [4.6, 6.17, 9.67], [6.61, 9.88, 6.29], [6.49, 2.9, 4.53], [8.49, 3.17, 1.51], [8.09, 2.03, 6.67], [10.38, 5.38, 3.4], [9.65, 7.61, 5.58], [2.25, 5.85, 8.51], [7.3, 5.8, 9.65], [1.19, 7.07, 0.14], [8.92, 0.11, 1.51], [2.86, 4.0, 10.66], [5.42, 0.01, 4.08], [3.58, 6.27, 1.85], [3.69, 8.65, 10.84], [6.74, 8.46, 9.12], [5.96, 10.79, 1.12], [0.41, 8.37, 2.72], [4.88, 10.79, 9.49], [5.52, 2.9, 10.03], [6.17, 4.86, 1.56], [8.2, 0.63, 4.1], [1.24, 9.81, 0.5], [10.05, 4.71, 6.57], [0.16, 3.94, 9.08], [1.76, 5.86, 5.77], [10.15, 9.75, 8.02], [2.26, 3.95, 3.24], [0.04, 1.68, 6.71], [4.49, 2.4, 2.07], [8.26, 3.43, 9.4], [4.65, 4.95, 4.48], [1.88, 8.6, 8.46], [5.44, 1.4, 6.95], [9.4, 8.93, 10.74], [0.1, 4.64, 0.92], [2.64, 3.41, 7.36], [7.68, 0.56, 8.96], [0.17, 2.05, 1.58], [9.61, 7.01, 8.94], [8.32, 8.65, 3.34], [7.54, 5.65, 3.99], [8.65, 6.43, 1.25], [10.38, 2.58, 4.12]], "Sn": [[4.85, 1.38, 0.29], [0.41, 3.71, 2.68], [8.05, 7.49, 10.42], [6.74, 1.06, 5.41], [4.95, 9.12, 5.36]], "Zn": [[3.55, 1.11, 6.82], [7.2, 7.17, 2.62], [0.21, 8.45, 9.65], [9.09, 1.69, 2.69], [1.05, 4.71, 7.44], [10.69, 6.02, 5.2], [1.32, 5.11, 10.26], [10.36, 9.67, 1.5], [8.24, 4.76, 2.47], [8.87, 0.03, 10.38], [1.55, 0.74, 1.37], [3.34, 4.25, 1.62], [7.01, 4.14, 10.81], [1.08, 10.0, 7.18], [2.66, 7.15, 7.04], [5.15, 6.33, 0.68], [9.45, 8.16, 7.36], [2.1, 9.49, 4.35], [5.67, 3.66, 2.98], [9.4, 0.74, 7.84], [9.98, 9.03, 4.27], [0.97, 2.13, 8.43], [9.6, 2.95, 5.91], [7.75, 7.33, 5.11], [5.55, 9.27, 10.71], [2.93, 7.24, 9.71], [6.34, 10.22, 8.2], [3.87, 1.15, 3.51], [4.31, 6.66, 3.64]]}}, "density": {"method": "The volume that VASP's r²SCAN+rVV10 gave after the learned potential's quench.", "known_error": "It was 4% from the measured density (root mean square) in 45 oxide glasses and dense films.", "g_per_cm3": 6.23}, "thermal_conductivity": {"method": "Calculated by the harmonic theory of Allen and Feldman, in r²SCAN+rVV10 without spin, by our plane-wave PAW DFT code. That relaxed the cell's atoms again at its volume, to 0.003 eV/Å, and found its force constants by perturbation theory, at 500 eV and Γ. They were interpolated to 4×4×4 wavevectors, with the long-ranged forces of the Born charges. A mode's diffusivity sums its couplings to the others by the heat flux, and we gave that sum's delta function a Gaussian's standard deviation of 0.91 meV, which is four spacings of the lower half of the modes. The modes have Bose–Einstein statistics, and the structure is frozen at every temperature. Anharmonicity, the long free paths of sound waves, any electrons' heat and a film's interfaces are left out.", "known_error": "It usually reads low, and it failed its check on films. For about 55 bulk oxide glasses at room temperature, it gave a median 0.8 of the measured value, and 0.65 to 1.1 for eight in ten. About a quarter of those were measured as diffusivities, which we multiplied by our own heat capacities. For 19 oxide and nitride films the median was 0.8 too, but that range was 0.5 to 1.6, and it predicted the changes between one laboratory's films no better than assuming none. In–Zn and In–Ga–Zn oxides read 0.45 to 0.75, and no oxide of Hf or Zr could be checked. Other temperatures are nearly unchecked, and the cold values can be much lower still, as Si₃N₄'s was at 100 K.", "at_300_k_w_per_m_k": 0.822, "along_x_y_and_z_at_300_k_w_per_m_k": [0.793, 0.814, 0.859], "by_temperature_w_per_m_k": {"100 K": 0.477, "150 K": 0.62, "200 K": 0.715, "250 K": 0.779, "300 K": 0.822, "400 K": 0.873, "500 K": 0.9, "600 K": 0.915}}, "dielectric_response": {"method": "Perturbation theory in r²SCAN+rVV10 by our DFT code, on a shifted 2×2×2 mesh, with the ions' part from the harmonic modes at Γ. One soft mode can dominate that part in a cell.", "known_error": "These weren't themselves checked against measurements. In 356 oxide cells both constants were a median 2% above those of a method in VASP, whose static constant erred by about 25% against measured oxides. That one was 1.6 to 1.8 times too high for five of nine films with much La or Zr, and only 0.4 to 0.6 of the four highest measured constants, those of Nb₂O₅, SrTa₂O₆, LaLuO₃ and a bismuth borate.", "electronic_dielectric_constant": 4.47, "static_dielectric_constant": 15.2, "mean_born_charges_e": {"In": 3.2, "O": -2.11, "Sn": 3.87, "Zn": 2.15}}, "run_times": ["r²SCAN+rVV10 relaxation, perturbation theory with a field and Allen–Feldman sums in our DFT code (103 atoms): 862 s on 16 vCPUs (AMD EPYC)."]}